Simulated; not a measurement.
{"formula": "CuAg9", "space_group": "Pmmm", "property": "electric field gradients and quadrupole couplings", "method": {"name": "r²SCAN", "program": "dft", "known_error": "In our tests on 74 crystals, 83 quadrupole couplings of various elements lay typically 10% from the measured ones, and within 25% four times in five, though small ones can be far off."}, "caution": "Some of these results are doubtful; see the notes after them.", "values": {"sites": null}, "structure": {"cell": {"a": 2.885, "b": 4.023, "c": 14.42}, "sites": [["Cu", "1a", 0, 0, 0], ["Ag", "1h", 0.5, 0.5, 0.5], ["Ag", "2q", 0, 0, 0.1928], ["Ag", "2q", 0, 0, 0.3978], ["Ag", "2t", 0.5, 0.5, 0.0935], ["Ag", "2t", 0.5, 0.5, 0.2961]], "relaxed_in": "r²SCAN", "starting_structure": "a calculated one from the Open Quantum Materials Database"}, "ground_state": {"method": "r²SCAN", "program": "dft", "energy_above_hull_meV_per_atom": 40, "magnetic_order": "none"}, "notes_on_the_results": {"notes": ["The gradients are for atoms at rest. Vzz is the tensor's principal value of largest size, in 10²¹ V/m², and η its asymmetry. C_Q is the size of eQVzz/h, for ⁶³Cu, which has spin 3/2 and Q = −220 mb (Stone, IAEA, INDC(NDS)-0833, 2021). A site's number counts its element's sites in the structure's order. None is given as a value, since a gradient at Cu didn't settle.", "The gradient at Cu didn't settle, since its Vzz of about +0.30 changes by 0.12 on a coarser mesh of k-points.", "Vzz at other sites: Ag1 −0.10, Ag2 −0.26, Ag3 +0.21, Ag4 −0.35, Ag5 +0.11. Vzz at Ag is unsure, since it changes much with the k-points.", "At another element's site that isn't called unsure, a coarser mesh of k-points may change the gradient by up to a quarter, or by 0.04 × 10²¹ V/m² where it is small.", "The remaining notes are on the crystal's structure and ground state.", "Another structure of this formula, one from OQMD in space group P4/mmm, lies 10 meV per atom below the crystal."]}, "run_times": {"this_property": ["r²SCAN single point with electric field gradients, 2 runs (10 atoms): 24 s (1,056 k-points) and 67 s (2,240 k-points) on 16 vCPUs (Intel Xeon)."]}}